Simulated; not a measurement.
{"formula": "Ca2Ni3Sn5", "space_group": "Cmc2_1", "property": "relaxed structure and formation energy", "method": {"name": "r²SCAN", "program": "dft", "known_error": "On alloys and other crystals with few anions or none in our tests, it missed measured formation enthalpies by 0.05 eV per atom and volumes by 1.5% on average. Its competing phases and elements may have used any of our builds. Put on one zero, their energies agreed within 0.13 meV per atom in nine of ten, but about one magnetic run in fifty ended in another state."}, "notes": ["A learned potential took the relaxation's first steps, and DFT finished it. No distortion of lower symmetry was looked for, except any that an order of spins or orbitals brings, so the crystal may be unstable against one.", "The values with spin–orbit coupling rest on a further run, with no atom moved. All the others leave it out.", "The hull is built from a list of measured and predicted phases of these elements, in the same method. Most of those were relaxed by a learned potential and then loosely by DFT, which in a few left the potential's cell as it was.", "In our tests the cohesive energies of 22 transition metals missed by 0.4 eV per atom on average, and a compound carries its elements' errors in proportion.", "The states at the Fermi level are averaged over about 0.1 eV.", "A label such as Ca1 counts that element's sites, in the structure's order.", "The formation energy is relative to fcc Ca, ferromagnetic fcc Ni and grey Sn.", "Our list of phases has no other structure of this formula, so none was compared.", "r²SCAN puts grey tin, the reference for Sn, about 0.1 eV per atom too far below white tin, the metal (against the real difference in Mehl et al., arXiv:2010.07168). So a metal's formation energy can be about 0.1 eV too high for each Sn atom, as our fit to measured intermetallics also finds, with a wide scatter. That changes its energy above the hull only where elemental Sn is a competing phase."], "structure": {"cell": {"a": 4.329, "b": 26.093, "c": 7.169}, "sites": [["Ca", "4a", 0, 0.0256, 0], ["Ca", "4a", 0, 0.3276, 0.016], ["Ni", "4a", 0, 0.1076, 0.7424], ["Ni", "4a", 0, 0.2783, 0.524], ["Ni", "4a", 0, 0.4489, 0.7845], ["Sn", "4a", 0, 0.0936, 0.3812], ["Sn", "4a", 0, 0.2037, 0.8148], ["Sn", "4a", 0, 0.2121, 0.2341], ["Sn", "4a", 0, 0.3797, 0.497], ["Sn", "4a", 0, 0.4519, 0.1639]], "relaxed_in": "r²SCAN", "before_relaxation": {"source": "a calculated one from the Alexandria database", "space_group": "Cmc2_1", "cell": {"a": 4.391, "b": 26.242, "c": 7.212}, "sites": [["Ca", "4a", 0, 0.025, 0], ["Ca", "4a", 0, 0.328, 0.0195], ["Ni", "4a", 0, 0.1073, 0.7418], ["Ni", "4a", 0, 0.2777, 0.5263], ["Ni", "4a", 0, 0.4495, 0.7855], ["Sn", "4a", 0, 0.0939, 0.3783], ["Sn", "4a", 0, 0.204, 0.8157], ["Sn", "4a", 0, 0.2111, 0.2357], ["Sn", "4a", 0, 0.3797, 0.5016], ["Sn", "4a", 0, 0.4518, 0.1663]]}}, "values": {"formation_energy_eV_per_atom": -0.404, "energy_above_hull_meV_per_atom": 28, "cohesive_energy_eV_per_atom": 3.85, "band_gap_eV": 0.0, "states_at_fermi_level_per_eV_per_atom": 0.29, "unenhanced_sommerfeld_coefficient_mJ_per_K2_per_mol_of_atoms": 0.68, "density_g_per_cm3": 6.97, "volume_Å3_per_atom": 20.24, "magnetic_order": "none", "formation_energy_with_spin_orbit_eV_per_atom": -0.402, "band_gap_with_spin_orbit_eV": 0.0, "states_at_fermi_level_with_spin_orbit_per_eV_per_atom": 0.29, "dimensions_of_bonding": 3, "is_polar": true, "nearest_neighbours_Å": {"Ni–Sn": 2.53, "Ca–Ni": 2.83, "Ca–Sn": 3.12}, "neighbours": {"Ca1": "5 Ni (1 at 2.83, 2 at 3.05 and 2 at 3.33 Å) and 8 Sn at 3.12 to 3.29 Å", "Ca2": "9 Sn at 3.14 to 3.54 Å and 5 Ni (2 at 3.19, 2 at 3.51 and 1 at 3.57 Å) [1 more Sn at 3.71 Å]", "Ni1": "6 Sn at 2.56 to 2.85 Å and 3 Ca (1 at 2.83 and 2 at 3.19 Å)", "Ni2": "7 Sn at 2.65 to 2.85 Å and 2 Ca at 3.51 Å", "Ni3": "5 Sn at 2.53 to 2.74 Å and 4 Ca (2 at 3.05 and 2 at 3.33 Å)", "Sn1": "3 Ni (2 at 2.53 and 1 at 2.61 Å), 4 Ca (2 at 3.14, 1 at 3.22 and 1 at 3.26 Å) and 3 Sn (2 at 3.19 and 1 at 3.27 Å)", "Sn2": "4 Ni (1 at 2.56, 2 at 2.67 and 1 at 2.85 Å), 5 Sn (1 at 3.01, 2 at 3.14 and 2 at 3.34 Å) and 3 Ca (2 at 3.15 and 1 at 3.54 Å)", "Sn3": "3 Ni (2 at 2.65 and 1 at 2.70 Å), 4 Sn (1 at 3.01, 2 at 3.14 and 1 at 3.27 Å) and 3 Ca (2 at 3.14 and 1 at 3.40 Å)", "Sn4": "4 Ni (1 at 2.65, 1 at 2.74 and 2 at 2.85 Å), 1 Sn at 3.04 Å and 2 Ca at 3.28 Å [1 more Ca at 3.71 Å]", "Sn5": "4 Ni (3 at 2.72 and 1 at 2.73 Å), 3 Sn (1 at 3.04 and 2 at 3.19 Å) and 5 Ca (2 at 3.12, 2 at 3.29 and 1 at 3.41 Å)"}, "shortest_distances_of_other_pairs_Å": {"Ca–Ca": 3.83}, "lowest_mixture_of_other_formulas": [{"formula": "Ni6Sn5", "space_group": "C2/c", "share_of_atoms": 0.55, "formation_energy_eV_per_atom": -0.226, "structure_is_from": "our own calculations"}, {"formula": "CaSn", "space_group": "Cmcm", "share_of_atoms": 0.3, "formation_energy_eV_per_atom": -0.75, "structure_is_from": "the Materials Project"}, {"formula": "CaSn2", "space_group": "R-3m", "share_of_atoms": 0.15, "formation_energy_eV_per_atom": -0.548, "structure_is_by_analogy": true}], "energy_above_that_mixture_meV_per_atom": 28}, "notes_on_the_results": {"notes": ["The relaxed crystal is itself among the listed phases, one from Alexandria.", "No lower state came from starting with parallel spins.", "Its electrons could fill whole bands, but these overlap the next by at least 1.76 eV."]}, "run_times": {"relaxation_and_ground_state": ["The learned potential PET-OMat, first guess at the structure, which DFT may not use (20 atoms): 9 s on 4 vCPUs (Intel Xeon).", "r²SCAN single point, 2 runs (20 atoms, spin-polarised): 40 s (36 k-points) and 2.1 min (135 k-points, light settings) on 4 vCPUs.", "r²SCAN single point, 3 runs (20 atoms): from 20 s (135 k-points, light settings) to 63 s (135 k-points, spin-polarised, light settings) on 16 vCPUs, summing to 1.9 min.", "r²SCAN relaxation (20 atoms, 120 k-points, 5 steps): 38 s on 16 vCPUs (AMD EPYC).", "r²SCAN single point with band energies (20 atoms, 120 k-points, bands at 123 k-points): 2.4 min on 4 vCPUs (AMD EPYC 9R45).", "r²SCAN single point with density of states (20 atoms, 80 k-points, 640-point k-mesh for the density of states): 2.9 min on 4 vCPUs (Intel Xeon Platinum 8375C).", "r²SCAN+SOC single point with density of states (20 atoms, 80 k-points, 640-point k-mesh for the density of states): 3.2 min on 16 vCPUs (AMD EPYC).", "Together these used 2.1 vCPU-hours."]}}